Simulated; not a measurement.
{"formula": "La6Co3Bi", "space_group": "P2_1/m", "property": "relaxed structure and formation energy", "method": {"name": "r²SCAN", "program": "dft", "known_error": "On alloys and other crystals with few anions or none in our tests, it missed measured formation enthalpies by 0.05 eV per atom and volumes by 1.5% on average. Its competing phases and elements may have used any of our builds. Put on one zero, their energies agreed within 0.13 meV per atom in nine of ten, but about one magnetic run in fifty ended in another state."}, "notes": ["A learned potential took the relaxation's first steps, and DFT finished it. No distortion of lower symmetry was looked for, except any that an order of spins or orbitals brings, so the crystal may be unstable against one.", "The values with spin–orbit coupling rest on a further run, with no atom moved. All the others leave it out.", "The hull is built from a list of measured and predicted phases of these elements, in the same method. Most of those were relaxed by a learned potential and then loosely by DFT, which in a few left the potential's cell as it was.", "In our tests the cohesive energies of 22 transition metals missed by 0.4 eV per atom on average, and a compound carries its elements' errors in proportion.", "Without spin–orbit coupling, which lowers free atoms of Tl, Pb, Bi and Po, the cohesive energy is too high.", "The states at the Fermi level are averaged over about 0.1 eV.", "A label such as La1 counts that element's sites, in the structure's order.", "The formation energy is relative to double hcp La, ferromagnetic fcc Co (lower in r²SCAN than its usual form) and rhombohedral Bi.", "Our list of phases has no other structure of this formula, so none was compared.", "r²SCAN puts the magnetic metals Cr, Fe and Co too low in energy beside many of their compounds, so one that has been made can seem unstable, most of all where that element is among its competing phases. In our tests, the formation energies of CoSb, Co₂P, Zr₂Co, HfCo₂, FeGe, FeSi and Cr₃Si lay about 0.1 to 0.2 eV per atom above measured ones, but those of Pt's alloys with Cr or Fe (CrPt₃, FePt, FePt₃ and Fe₃Pt) lay about as far below."], "structure": {"cell": {"a": 11.569, "b": 4.146, "c": 12.471, "beta": 106.74}, "sites": [["La", "2e", 0.0206, 0.25, 0.3948], ["La", "2e", 0.0972, 0.25, 0.9353], ["La", "2e", 0.3394, 0.25, 0.542], ["La", "2e", 0.5884, 0.25, 0.9141], ["La", "2e", 0.7134, 0.25, 0.2087], ["La", "2e", 0.8019, 0.25, 0.7418], ["Co", "2e", 0.0204, 0.25, 0.1635], ["Co", "2e", 0.344, 0.25, 0.917], ["Co", "2e", 0.8282, 0.25, 0.5105], ["Bi", "2e", 0.4442, 0.25, 0.3113]], "relaxed_in": "r²SCAN", "before_relaxation": {"source": "a calculated one from the Alexandria database", "space_group": "P2_1/m", "cell": {"a": 11.534, "b": 4.175, "c": 12.459, "beta": 105.55}, "sites": [["La", "2e", 0.0073, 0.25, 0.3866], ["La", "2e", 0.1067, 0.25, 0.9495], ["La", "2e", 0.3358, 0.25, 0.5398], ["La", "2e", 0.5839, 0.25, 0.9092], ["La", "2e", 0.7109, 0.25, 0.2077], ["La", "2e", 0.8031, 0.25, 0.738], ["Co", "2e", 0.0211, 0.25, 0.1647], ["Co", "2e", 0.3475, 0.25, 0.9261], ["Co", "2e", 0.8337, 0.25, 0.5142], ["Bi", "2e", 0.4476, 0.25, 0.3147]]}}, "values": {"formation_energy_eV_per_atom": -0.187, "energy_above_hull_meV_per_atom": 141, "cohesive_energy_eV_per_atom": 4.19, "band_gap_eV": 0.0, "states_at_fermi_level_per_eV_per_atom": 0.62, "unenhanced_sommerfeld_coefficient_mJ_per_K2_per_mol_of_atoms": 1.45, "density_g_per_cm3": 7.07, "volume_Å3_per_atom": 28.64, "magnetic_order": "none", "formation_energy_with_spin_orbit_eV_per_atom": -0.185, "band_gap_with_spin_orbit_eV": 0.0, "states_at_fermi_level_with_spin_orbit_per_eV_per_atom": 0.63, "dimensions_of_bonding": 3, "is_polar": false, "nearest_neighbours_Å": {"La–Co": 2.57, "La–Bi": 3.36}, "neighbours": {"La1": "4 Co (2 at 2.75, 1 at 2.88 and 1 at 2.98 Å) and 6 La at 3.48 to 3.67 Å", "La2": "4 Co (2 at 2.59, 1 at 2.93 and 1 at 3.22 Å, the nearest two 106° apart) and 5 La (1 at 3.57, 2 at 3.75 and 2 at 3.82 Å)", "La3": "2 Co at 2.78 Å (96° apart), 3 Bi (2 at 3.36 and 1 at 3.43 Å) and 5 La (1 at 3.62, 2 at 3.93 and 2 at 4.02 Å)", "La4": "3 Co (1 at 2.84 and 2 at 2.90 Å), 2 Bi at 3.43 Å and 6 La at 3.54 to 3.97 Å", "La5": "2 Co at 2.57 Å (108° apart), 8 La at 3.54 to 3.97 Å and 1 Bi at 3.69 Å [2 more Co at 3.61 to 3.75 Å]", "La6": "3 Co (2 at 2.92 and 1 at 2.99 Å), 2 Bi at 3.43 Å and 6 La at 3.57 to 4.02 Å", "Co1 and Co3": "6 La at 2.59 to 3.22 Å", "Co2": "6 La at 2.57 to 2.93 Å [octahedron, uneven bonds, angles 80 to 108°]", "Bi": "8 La (2 at 3.36, 5 at 3.43 and 1 at 3.69 Å)"}, "lowest_mixture_of_other_formulas": [{"formula": "La3CoBi", "space_group": "Pnma", "share_of_atoms": 0.5, "formation_energy_eV_per_atom": -0.593, "structure_is_by_analogy": true}, {"formula": "LaCo", "space_group": "P6_3/mmc", "share_of_atoms": 0.333, "formation_energy_eV_per_atom": -0.07, "structure_is_from": "our own calculations"}, {"formula": "La4Co", "space_group": "I4_1/amd", "share_of_atoms": 0.167, "formation_energy_eV_per_atom": -0.05, "structure_is_from": "Alexandria"}], "energy_above_that_mixture_meV_per_atom": 141}, "notes_on_the_results": {"notes": ["No lower state came from starting with parallel spins."]}, "run_times": {"relaxation_and_ground_state": ["The learned potential PET-OMat, first guess at the structure, which DFT may not use (20 atoms): 11 s on 4 vCPUs (AMD EPYC).", "r²SCAN single point (20 atoms, 18 k-points, spin-polarised): 72 s on 4 vCPUs (Intel Xeon).", "r²SCAN single point, 4 runs (20 atoms): from 23 s (84 k-points, light settings) to 74 s (84 k-points, spin-polarised, light settings) on 16 vCPUs (Intel Xeon), summing to 3.1 min.", "r²SCAN relaxation (20 atoms, 72 k-points, 8 steps): 73 s on 16 vCPUs (Intel Xeon).", "r²SCAN single point with band energies (20 atoms, 84 k-points, bands at 148 k-points): 2.3 min on 16 vCPUs (Intel Xeon).", "r²SCAN single point with density of states (20 atoms, 36 k-points, 288-point k-mesh for the density of states): 89 s on 16 vCPUs (Intel Xeon).", "r²SCAN+SOC single point with density of states (20 atoms, 36 k-points, 288-point k-mesh for the density of states): 3.2 min on 16 vCPUs (Intel Xeon).", "Together these used 3.1 vCPU-hours."]}}